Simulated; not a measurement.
{"formula": "MnPd6Ag", "space_group": "P4/mmm", "property": "electric field gradients and quadrupole couplings", "method": {"name": "r²SCAN", "program": "our DFT code", "known_error": "In our tests on 74 crystals, none a known magnet or with a U, 83 quadrupole couplings lay typically 10% from the measured ones, but small ones can be far off, and in four salts with nearly degenerate d orbitals Fe's Mössbauer splittings were mostly 1.6 to 3 times too large."}, "notes": ["The gradients are for atoms at rest. Vzz is the tensor's principal value of largest size. A coupling is the size of eQVzz/h, for the isotope's tabulated quadrupole moment Q (Stone, IAEA, INDC(NDS)-0833, 2021). A site's number counts its element's sites in the structure's order.", "The gradients are those of the magnetic state, whose order, uneven filling of the orbitals or slight distortion can give a site a gradient or an asymmetry that the structure's symmetry forbids. Where it makes a site's atoms differ, the largest is given. An NQR line leaves out the hyperfine field of that order, which would split it.", "The remaining notes are on the crystal's structure and ground state.", "r²SCAN can give a metal moments that are too large, or that the real one lacks, and can choose the wrong order."], "caution": "Some of these results are doubtful; see the notes after them.", "structure": {"cell": {"a": 3.924, "c": 7.88}, "sites": [["Mn", "1a", 0, 0, 0], ["Pd", "1c", 0.5, 0.5, 0], ["Pd", "1d", 0.5, 0.5, 0.5], ["Pd", "4i", 0, 0.5, 0.2438], ["Ag", "1b", 0, 0, 0.5]], "relaxed_in": "r²SCAN", "starting_structure": "a calculated one from the Alexandria database"}, "values": {"sites": {"Mn": {"Vzz_1e21_V_per_m2": -0.46, "asymmetry": 0.0, "Vzz_axis": "along c", "isotope": "55Mn", "quadrupole_coupling_size_MHz": 3.69, "highest_NQR_line_MHz": 1.11}, "Pd1": {"Vzz_1e21_V_per_m2": -1.37, "asymmetry": 0.0, "isotope": "105Pd", "quadrupole_coupling_size_MHz": 21.8, "highest_NQR_line_MHz": 6.54}, "Pd2": {"Vzz_1e21_V_per_m2": 1.39, "asymmetry": 0.0, "isotope": "105Pd", "quadrupole_coupling_size_MHz": 22.2, "highest_NQR_line_MHz": 6.66}, "Pd3": {"Vzz_1e21_V_per_m2": -0.57, "asymmetry": 0.6, "isotope": "105Pd", "quadrupole_coupling_size_MHz": 9.03, "highest_NQR_line_MHz": 2.55}, "Ag": {"Vzz_1e21_V_per_m2": 0.57, "asymmetry": 0.0}}}, "ground_state": {"method": "r²SCAN", "program": "our DFT code", "energy_above_hull_meV_per_atom": 14, "magnetic_order": "antiferromagnetic"}, "notes_on_the_results": {"notes": ["By Löwdin's projections, Mn's d orbitals hold 5.42 electrons, and dxy + dx²−y² − (dxz + dyz)/2 − dz² is −0.01, with z along the axis of Vzz. These counts move charge from anions to cations, so they compare only between sites with like neighbours, and to about 0.03 electron. A positive imbalance makes Vzz more positive, but uneven p orbitals, which aren't counted, often outweigh it.", "The gradient at Pd1, Pd2 and Pd3 is what is left of large parts that cancel. In our repeats of gradients over 0.3 × 10²¹ V/m² that passed our other checks, our DFT code's and VASP's sizes differed by over a quarter at 3 of 36 sites of Pd and 12 of 55 of Pt.", "At Pd1, Pd2, Pd3 and Ag, a coarser mesh of k-points may change the gradient by up to a quarter, or by 0.04 × 10²¹ V/m² where it is small."]}, "run_times": {"this_property": ["Our DFT code, r²SCAN single point with electric field gradients, 2 runs (16 atoms, spin-polarised): 28 s (392 k-points) and 44 s (768 k-points) on 16 vCPUs (AMD EPYC).", "Our DFT code, r²SCAN single point (16 atoms, 392 k-points, spin-polarised): 37 s on 16 vCPUs (AMD EPYC).", "Together these used 29 vCPU-minutes."]}}